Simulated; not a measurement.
{"formula": "PdPtS2", "space_group": "Pmmm", "property": "effective masses", "method": {"name": "r²SCAN without spin–orbit coupling or phonons, as the bare bands' conductivity masses, averaged over each edge's carriers at 300 K", "program": "The DFT code and BoltzTraP2 26.3.1"}, "notes": ["A carrier's mass is the harmonic mean over directions.", "The distance to the next band is the least at one k-point, among the states within 0.1 eV of the edge.", "Spin–orbit coupling on its heavy atoms can change the masses markedly.", "Coordinates of k are in the reciprocal axes of the conventional cell.", "The remaining notes are on the crystal's structure and ground state.", "The ground state's two gaps alone don't show whether spin–orbit coupling has inverted the bands."], "caution": "Some of these results are doubtful; see the notes after them.", "values": {"electron_mass_mₑ": 0.84, "electron_masses_by_direction_mₑ": {"along c": 0.66, "along b": 0.83, "along a": 1.2}, "electron_density_of_states_mass_mₑ": 0.89, "effective_density_of_conduction_states_at_300_K_per_cm3": 2.1e+19, "conduction_bottom_at": "zone-boundary point k = (0.5, 0.5, 0)", "distance_to_the_next_conduction_band_eV": 1.74, "hole_mass_mₑ": 0.67, "hole_masses_by_direction_mₑ": {"along c": 0.37, "along b": 0.8, "along a": 1.8}, "hole_density_of_states_mass_mₑ": 1.7, "effective_density_of_valence_states_at_300_K_per_cm3": 5.3e+19, "valence_top_at": "zone-boundary point k = (0, 0.5, 0)", "distance_to_the_next_valence_band_eV": 0.0}, "structure": {"cell": {"a": 3.497, "b": 3.496, "c": 6.142}, "sites": [["Pd", "1a", 0, 0, 0], ["Pt", "1h", 0.5, 0.5, 0.5], ["S", "2s", 0.5, 0, 0.2523]], "relaxed_in": "r²SCAN", "starting_structure": "a calculated one from the Open Quantum Materials Database"}, "ground_state": {"method": "r²SCAN", "program": "dft", "energy_above_hull_meV_per_atom": 3, "magnetic_order": "none"}, "notes_on_the_results": {"notes": ["HSE06 puts the conduction bottom near k = (0.26, 0, 0.5), so the electrons' masses may differ from these.", "The gap of these bands, 0.20 eV, is well under HSE06's with spin–orbit coupling, 0.96, so their edges may be other states than the real ones, or have other shapes.", "The remaining notes are on the crystal's structure and ground state.", "In r²SCAN, a gap as narrow as this crystal's is often half the real one, or less."], "on_the_method": {"known_error": "These bands' gap is far from HSE06's, which our tests don't cover, and a light band's mass can then be off by a factor of two or more."}}, "run_times": {"this_property": ["r²SCAN single point with band energies, 5 runs (4 atoms, 280 k-points): from 8 s (bands at 135 k-points) to 10 s (bands at 320 k-points) on 4 vCPUs (AMD EPYC), summing to 43 s.", "BoltzTraP2, band interpolation and Boltzmann transport (4 atoms, 3 bands, 632 irreducible k-points): 9 s on 4 vCPUs (AMD EPYC).", "Together these used 3.5 vCPU-minutes."]}}